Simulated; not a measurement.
{"material": "amorphous In₈₂W₁₈ oxide", "nominal_atomic_percent": {"In": 29.6, "O": 63.9, "W": 6.5}, "how_its_cells_were_made": "The learned potential PET-MAD-S 1.6 cooled 6 melts of about 101 atoms (starting temperature 3000 to 3600 K) at 65 to 210 K/ps, with its pressure corrected to DFT's, to 45% of their starting temperature, and then to 300 K in a few ps. VASP, in r²SCAN+rVV10 without spin, then relaxed each glass's atoms and volume at 0 K. Springs kept the hot anions from pairing. So fast a quench leaves more disorder than a real glass has, and the composition may really crystallise or unmix.", "remarks": ["Some of these results are doubtful; see the notes after them."], "cell": "Number 1 of 5. One cell's values scatter about the glass's.", "atoms_in_the_cell": {"In": 30, "O": 63, "W": 6}, "structure": {"method": "A learned potential's quench, last relaxed in r²SCAN+rVV10 by our DFT code.", "cubic_cell_side_angstrom": 10.883, "positions_angstrom": {"In": [[2.7, 8.77, 7.6], [0.12, 0.12, 8.51], [8.63, 1.85, 1.27], [2.86, 2.68, 8.4], [5.27, 10.72, 8.86], [5.13, 3.66, 5.51], [7.98, 10.11, 10.49], [9.39, 4.88, 10.32], [0.95, 2.82, 0.03], [5.12, 5.64, 8.33], [2.12, 5.76, 6.55], [0.22, 10.58, 1.02], [10.82, 7.77, 8.89], [4.21, 0.7, 5.53], [9.1, 7.22, 1.65], [3.99, 8.48, 4.73], [3.72, 5.65, 2.49], [8.7, 9.87, 3.09], [2.67, 8.68, 10.7], [9.93, 7.28, 5.09], [5.95, 0.74, 2.85], [1.24, 7.78, 2.63], [2.31, 5.54, 10.12], [9.87, 4.6, 6.73], [6.64, 4.35, 2.3], [9.14, 1.65, 4.61], [9.75, 4.44, 2.94], [2.9, 0.44, 2.4], [6.92, 6.39, 5.18], [7.12, 9.58, 5.87]], "O": [[5.6, 6.52, 1.61], [10.04, 6.81, 10.64], [8.14, 3.0, 3.17], [3.14, 4.82, 8.2], [3.84, 2.36, 6.68], [7.42, 0.04, 1.55], [2.08, 9.49, 1.64], [5.47, 4.05, 9.76], [10.03, 3.41, 0.96], [8.31, 5.29, 1.49], [3.54, 7.24, 6.51], [4.55, 6.87, 9.95], [9.14, 2.68, 6.48], [0.61, 9.25, 7.32], [9.76, 0.76, 2.7], [7.08, 6.54, 9.93], [7.07, 0.9, 9.38], [5.99, 8.19, 4.81], [8.43, 7.89, 3.69], [4.53, 1.32, 1.35], [10.64, 6.31, 3.01], [9.81, 10.34, 5.13], [7.48, 8.35, 0.88], [9.59, 0.58, 10.65], [0.89, 0.8, 6.46], [1.19, 1.76, 9.12], [2.68, 1.96, 4.11], [8.73, 5.94, 8.16], [0.78, 8.35, 4.75], [2.98, 7.14, 3.61], [4.71, 9.01, 0.7], [5.49, 10.43, 6.81], [8.32, 7.96, 6.49], [10.29, 8.92, 1.96], [1.44, 1.32, 1.28], [6.64, 2.2, 7.07], [3.17, 4.56, 5.0], [9.04, 0.43, 7.71], [2.83, 9.92, 5.82], [8.9, 8.78, 8.95], [6.11, 5.03, 6.66], [0.98, 4.07, 6.02], [8.63, 3.29, 9.1], [0.53, 4.51, 9.68], [10.85, 2.98, 4.03], [4.37, 10.41, 3.66], [0.11, 6.45, 6.93], [8.87, 5.41, 5.01], [0.65, 9.57, 10.04], [6.67, 2.73, 0.79], [5.39, 2.04, 4.34], [3.43, 9.86, 9.13], [4.62, 4.03, 1.61], [1.97, 7.35, 9.08], [6.45, 9.03, 9.52], [6.13, 7.46, 7.57], [3.0, 3.53, 10.64], [4.39, 1.65, 9.61], [1.88, 4.33, 2.74], [7.44, 0.15, 4.4], [2.42, 6.72, 0.97], [5.7, 5.14, 3.95], [1.29, 10.8, 3.82]], "W": [[4.89, 2.85, 0.09], [1.77, 3.46, 4.3], [5.8, 7.68, 0.26], [0.74, 10.24, 5.39], [7.7, 7.45, 8.42], [8.03, 1.91, 8.07]]}}, "density": {"method": "The volume that VASP's r²SCAN+rVV10 gave after the learned potential's quench.", "known_error": "It was 4% from the measured density (root mean square) in 45 oxide glasses and dense films.", "g_per_cm3": 7.16}, "thermal_conductivity": {"method": "Calculated by the harmonic theory of Allen and Feldman, in r²SCAN+rVV10 without spin, by our plane-wave PAW DFT code. That relaxed the cell's atoms again at its volume, to 0.003 eV/Å, and found its force constants by perturbation theory, at 500 eV and Γ. They were interpolated to 4×4×4 wavevectors, with the long-ranged forces of the Born charges. A mode's diffusivity sums its couplings to the others by the heat flux, and we gave that sum's delta function a Gaussian's standard deviation of 1 meV, which is four spacings of the lower half of the modes. The modes have Bose–Einstein statistics, and the structure is frozen at every temperature. Anharmonicity, the long free paths of sound waves, any electrons' heat and a film's interfaces are left out.", "known_error": "It usually reads low, and it failed its check on films. For about 55 bulk oxide glasses at room temperature, it gave a median 0.8 of the measured value, and 0.65 to 1.1 for eight in ten. About a quarter of those were measured as diffusivities, which we multiplied by our own heat capacities. For 19 oxide and nitride films the median was 0.8 too, but that range was 0.5 to 1.6, and it predicted the changes between one laboratory's films no better than assuming none. In–Zn and In–Ga–Zn oxides read 0.45 to 0.75, and no oxide of Hf or Zr could be checked. Other temperatures are nearly unchecked, and the cold values can be much lower still, as Si₃N₄'s was at 100 K.", "at_300_k_w_per_m_k": 0.768, "along_x_y_and_z_at_300_k_w_per_m_k": [0.775, 0.817, 0.712], "by_temperature_w_per_m_k": {"100 K": 0.43, "150 K": 0.566, "200 K": 0.66, "250 K": 0.724, "300 K": 0.768, "400 K": 0.821, "500 K": 0.85, "600 K": 0.867}}, "dielectric_response": {"method": "Perturbation theory in r²SCAN+rVV10 by our DFT code, on a shifted 2×2×2 mesh, with the ions' part from the harmonic modes at Γ. One soft mode can dominate that part in a cell.", "known_error": "These weren't themselves checked against measurements. In 356 oxide cells both constants were a median 2% above those of a method in VASP, whose static constant erred by about 25% against measured oxides. That one was 1.6 to 1.8 times too high for five of nine films with much La or Zr, and only 0.4 to 0.6 of the four highest measured constants, those of Nb₂O₅, SrTa₂O₆, LaLuO₃ and a bismuth borate.", "electronic_dielectric_constant": 4.5, "static_dielectric_constant": 17.5, "mean_born_charges_e": {"In": 3.41, "O": -2.18, "W": 5.87}}, "notes_on_the_results": {"remarks": ["1 of the 6 melts showed Bragg peaks at first, and ended amorphous only when cooled again, faster.", "1 of the 6 melts ended with crystallites or stacked layers, and is left out."]}, "run_times": ["r²SCAN+rVV10 relaxation, perturbation theory with a field and Allen–Feldman sums in our DFT code (99 atoms): 584 s on 16 vCPUs (AMD EPYC)."]}